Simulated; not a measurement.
{"formula": "VO2", "space_group": "C2/m", "property": "Bader charges", "method": {"name": "r²SCAN+U (U = 1 eV on V), with Bader's analysis of the density", "program": "our DFT code", "known_error": "In our tests on over 100 crystals, our DFT code's and VASP's mean charges of an element differed by 0.01 e in the median, and by about 0.3 e at most, in perchlorates, where our DFT code's match a calculation with all the electrons."}, "notes": ["Sites are numbered by element in the order of the structure's list, and are given only where an element's atoms differ by 0.05 e or more.", "A Bader charge is not an oxidation state: in a salt it's usually smaller, and in an alloy it also counts how the atoms share the space.", "Our own script averages the atoms' charges, and gives any maximum of the density on a bond between two like atoms of a non-metal or metalloid to those atoms.", "Electrons between the atoms, as in an electride, count as an atom's unless the density has a maximum there.", "The remaining notes are on the crystal's structure and ground state.", "A real form can lie above another if it is made at high pressure or temperature. DFT can also misrank two forms, as r²SCAN puts rutile above anatase, and hcp Co above bcc.", "r²SCAN+U can choose the wrong magnetic order, or give one to a crystal that really has none.", "A U can give moments to a compound with one d electron that really has none, as it does the metal SrVO₃, and VO₂, whose ions really pair."], "caution": "The crystal's structure or ground state is in some doubt; see the notes after the results.", "structure": {"cell": {"a": 12.033, "b": 3.653, "c": 6.479, "beta": 106.49}, "sites": [["V", "4i", 0.1015, 0, 0.1849], ["V", "4i", 0.1923, 0, 0.767], ["O", "4i", 0.0607, 0, 0.8727], ["O", "4i", 0.1335, 0, 0.5068], ["O", "4i", 0.2695, 0, 0.1585], ["O", "4i", 0.3621, 0, 0.7889]], "relaxed_in": "r²SCAN+U (U = 1 eV on V)", "starting_structure": "a measured one from the Crystallography Open Database"}, "values": {"mean_charges_e": {"V": 2.2, "O": -1.1}, "charges_of_unlike_sites_e": {"V1": 2.17, "V2": 2.23, "O1": -1.13, "O2": -0.94, "O3": -1.2, "O4": -1.13}, "mean_basin_volumes_Å3": {"V": 7.1, "O": 13.3}}, "ground_state": {"method": "r²SCAN+U", "program": "our DFT code", "energy_above_hull_meV_per_atom": 8, "magnetic_order": "ferromagnetic"}, "notes_on_the_results": {"notes": ["The remaining notes are on the crystal's structure and ground state.", "The crystal lies 8 meV per atom above another structure of this formula, one from our own calculations in space group P2_1/c.", "The crystal comes out as a metal with its U, which suits insulators: a U favours moments, and an order of charges or orbitals that would open a gap can be missed."]}, "run_times": {"this_property": ["Our DFT code, r²SCAN+U single point with Bader charges (12 atoms, 768 k-points, spin-polarised): 76 s on 16 vCPUs (AMD EPYC)."]}}